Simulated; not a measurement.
{"formula": "C12H12Cl2N2O3", "space_group": "P-1", "property": "orbital make-up of the electronic states", "method": {"name": "r²SCAN+rVV10, with Löwdin's projections of the states", "program": "our DFT code", "known_error": "In our tests on 61 crystals, our DFT code and VASP agreed within 0.05 eV on a centre and 1 point on a share nine times in ten, but another choice of orbitals often changes a share by 10 to 60% of itself, and typically moves a centre by 0.1 eV, or by 0.3 for an early metal's d and 0.7 for a metal's p."}, "notes": ["Our DFT code projects the states on free atoms' orbitals, made orthogonal by Löwdin's method, and our own script averages over energy, so counts and shares are approximate.", "A shell's centre is the mean energy of the middle 80% of its filled states, over all its element's atoms, and its marks are the means around their 10% and 90% points. Its count includes its share of the bonds, so a formally empty shell has one too.", "Energies are from the valence-band top, and states are counted down to −12 eV. A shell may have gaps between its marks, so its centre is a mean and needn't be a level. Weight in a distant band can pull a mark far out, and the centre too.", "The shares of the highest filled and the lowest empty state are means over any states that are degenerate with them. Those within 0.3 eV can differ, since a flatter band nearby can outweigh that state.", "The rest of the states lies in shells that aren't named, such as most elements' outer s, or in no orbital, as between the atoms.", "The remaining notes are on the crystal's structure and ground state.", "In a crystal of molecules, the gap in r²SCAN+rVV10 was typically 35 to 45% narrower than by G₀W₀ in our tests."], "caution": "Some of these results are doubtful; see the notes after them.", "values": {"filled_shells": {"C 2p": {"electrons_per_atom": 2.6, "centre_eV": -5.21, "lower_mark_eV": -9.2, "upper_mark_eV": -1.4}, "H 1s": {"electrons_per_atom": 0.7, "centre_eV": -5.67, "lower_mark_eV": -10.1, "upper_mark_eV": -2.9}, "O 2p": {"electrons_per_atom": 4.5, "centre_eV": -4.11, "lower_mark_eV": -8.0, "upper_mark_eV": -1.0}, "N 2p": {"electrons_per_atom": 3.2, "centre_eV": -5.71, "lower_mark_eV": -10.5, "upper_mark_eV": -1.3}, "Cl 3p": {"electrons_per_atom": 5.1, "centre_eV": -3.19, "lower_mark_eV": -6.4, "upper_mark_eV": -1.6}}, "shares_within_0.3_eV_of_the_valence_band_top_percent": {"C 2p": 68, "N 2p": 16, "O 2p": 10, "Cl 3p": 5, "H 1s": 1, "the rest": 1}, "shares_within_0.3_eV_of_the_conduction_band_bottom_percent": {"N 2p": 43, "C 2p": 37, "O 2p": 15, "H 1s": 1, "Cl 3p": 1, "the rest": 3}, "shares_of_the_highest_filled_state_percent": {"C 2p": 69, "N 2p": 16, "O 2p": 9, "Cl 3p": 4, "the rest": 1}, "shares_of_the_lowest_empty_state_percent": {"N 2p": 46, "C 2p": 35, "O 2p": 15, "H 1s": 1, "the rest": 3}}, "structure": {"cell": {"a": 4.334, "b": 8.853, "c": 16.703, "alpha": 96.6, "beta": 92.01, "gamma": 99.61}, "sites": [["C", "2i", 0.0019, -0.0004, 0.1567], ["C", "2i", 0.0958, 0.2112, 0.5436], ["C", "2i", 0.1084, -0.0065, 0.2355], ["C", "2i", 0.1316, 0.5968, 0.1112], ["C", "2i", 0.1489, 0.1133, 0.1129], ["C", "2i", 0.1634, 0.5234, 0.2523], ["C", "2i", 0.2904, 0.5269, 0.3355], ["C", "2i", 0.3086, 0.6215, 0.1936], ["C", "2i", 0.3449, 0.353, 0.5587], ["C", "2i", 0.3607, 0.1018, 0.2699], ["C", "2i", 0.401, 0.2207, 0.1474], ["C", "2i", 0.4899, 0.7839, 0.7735], ["H", "2i", -0.0055, 0.2031, 0.4822], ["H", "2i", -0.0056, 0.9059, 0.27], ["H", "2i", 0.0891, 0.7844, 0.414], ["H", "2i", 0.0935, 0.3643, 0.8832], ["H", "2i", 0.0643, 0.1195, 0.0517], ["H", "2i", 0.0894, 0.4761, 0.0856], ["H", "2i", 0.1982, 0.084, 0.8691], ["H", "2i", 0.1507, 0.6831, 0.6796], ["H", "2i", 0.1943, 0.1072, 0.5494], ["H", "2i", 0.2527, 0.4583, 0.5519], ["H", "2i", 0.4812, 0.6904, 0.8857], ["H", "2i", 0.4628, 0.6528, 0.4814], ["O", "2i", 0.1771, 0.4337, 0.3804], ["O", "2i", 0.4484, 0.2866, 0.7924], ["O", "2i", 0.4676, 0.3617, 0.6416], ["N", "2i", 0.0862, 0.5758, 0.7781], ["N", "2i", 0.2346, 0.6777, 0.7374], ["Cl", "2i", 0.3444, 0.7045, 0.0408], ["Cl", "2i", 0.4965, 0.0938, 0.3681]], "relaxed_in": "r²SCAN+rVV10", "starting_structure": "a measured one from the Crystallography Open Database"}, "ground_state": {"method": "r²SCAN+rVV10", "program": "our DFT code", "energy_above_hull_meV_per_atom": 325, "magnetic_order": "none"}, "notes_on_the_results": {"notes": ["What a shell has below the lowest energy that is counted, as in the 2s bands of N, O and F, is left out, so its count can be short. That limit may run through a band here, so the marks and centres of H 1s and N 2p may depend on it.", "The remaining notes are on the crystal's structure and ground state.", "Its volume ends 8% smaller than in the measured structure from which it began. The calculation leaves out thermal and zero-point expansion."]}, "run_times": {"this_property": ["Our DFT code, r²SCAN+rVV10 single point with density of states (62 atoms, 54 k-points, 364-point k-mesh for the density of states): 5.2 min on 16 vCPUs (Intel Xeon)."]}}